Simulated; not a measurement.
{"material": "anatase TiO₂ with 3 Ga for Ti and 3 Ta for Ti in 8 formula units, with its cations in a quasi-random order, stress-free", "wanted": "its permittivity, soft modes and gap, as a capacitor's dielectric", "method": "Plane-wave PAW DFT in VASP 6.6.1 (a patched build, r10 and r13), at 0 K and without spin, in a neutral periodic cell, Ti₂Ga₃Ta₃O₁₆. It has a cutoff of 600 eV, mostly the GW potentials, a correction for Pulay stress, and 8 k-points, moved a quarter of a step off Γ. Its cations' order is the one in that cell whose pair correlations are nearest to a random alloy's. The learned potential PET-MAD searched for distortions from 34 shaken starts, and PBEsol relaxed its lowest minimum. Each functional relaxed the atoms and the lattice itself, and went on downhill wherever a vibration at Γ was unstable, alone or with a strain, whose stiffness was taken from the learned potential. So only distortions with this cell's period were tried. Force constants are by central differences: along all 69 directions in PBEsol, and along the soft and polar ones (19 in r²SCAN+rVV10 and 17 in the LDA) in the others, with PBEsol's between the rest. Optical permittivities and Born charges are by perturbation theory, which VASP doesn't have for meta-GGAs. So each permittivity that is labelled r²SCAN+rVV10 has that functional's structure and forces, but PBEsol's optical part and Born charges on that structure. For fields of 1 MV/cm, the atoms are relaxed at fixed strain under the field's forces on their zero-field Born charges, with the symmetry that the field leaves. Gaps are on a finer mesh through Γ. A hybrid's is for the r²SCAN+rVV10 structure, as PBEsol's gap there plus the hybrid's change from it on a coarse mesh. The dielectric-dependent hybrid is PBE0 with its share of exact exchange set to 1 over PBEsol's mean optical permittivity there. In r²SCAN+rVV10 the force on an atom of Ga has a numerical ripple as it crosses the real-space grid. That was measured by sliding the whole crystal rigidly, at one k-point, and taken off the force constants, though some of it remains in the structure and in the values in a field. ", "definitions": "Permittivities are relative and at fixed strain, for one domain with classical ions at 0 K, and have no part from moving walls, hopping defects or carriers. a, b and c are the conventional axes of the ideal anatase structure, as this cell deforms them. Where it shears them, values along a, b and c are along the three perpendicular directions that lie nearest to them. A mean is a third of the trace. A numerical range is for every force constant being 0.1 eV/Å² stiffer or softer, and a permittivity is given as over a value where a direction that carries a dipole is too flat to resolve. The permittivity between two fields is the change in electric displacement over the change in field, each applied to the relaxed cell. An axis's soft mode is the lowest transverse vibration that gives at least a tenth of the ions' permittivity along it, or else the one that gives most. Where several give about a tenth, a slight change in the forces can change which that is. A negative frequency is an imaginary one. A polar distortion is one that allows a polarisation which the ions on their ideal sites wouldn't, and may be only a dopant's off-centring. Shifts are from the nearest ideal sites, less the anions' mean shift. Their polarisation has no part from the electrons, and includes that of the atoms that move around a dopant or vacancy, which isn't ferroelectricity. Space groups hold within 0.012 Å, and coordinations are Hoppe's effective ones. A cell's framework is the bonds of the cations on Ti's sites, up to 1.3 times each one's mean length. The cell counts as its phase while it keeps most of the ideal framework's bonds, gains few others, and keeps roughly its shape, so it may be tilted, distorted, or rebuilt around a dopant.", "known_errors": ["Against measurements, where the first method is judged by marks that were set beforehand. In these checks alone, a cell with any polar distortion counts as having a 1/ε of 0, since none of the measured crystals is ferroelectric.", "1/ε of rutile, anatase, SnO₂ and GeO₂ at room temperature, in r²SCAN+rVV10, PBEsol and the LDA: 7 values are off by a mean 27%, 31% and 21%, or with signs −23%, −31% and −19% (mark 20%). That misses.", "1/ε of rutile, titanates and BaZrO₃ under 50 K, in r²SCAN+rVV10, PBEsol and the LDA: 6 values are off by a mean 32%, 49% and 31%, or with signs −27%, −49% and −2.7% (mark 20%). That misses.", "1/ε between undoped oxides or their axes, in r²SCAN+rVV10, PBEsol and the LDA: 20 changes are off by 23%, 24% and 26% of their mean size (mark 50%); the sign is right in 20, 20 and 20 of 20 (mark 80%). That passes. Scored again afterwards, with each polar cell's own permittivity: 20 changes are off by 24%, 26% and 26% of their mean size; the sign is right in 20, 19 and 20 of 20.", "1/ε with doping or alloying, in rutile, perovskites and MgO, where Al in rutile has only a sign, in r²SCAN+rVV10, PBEsol and the LDA: 7 changes are off by 132%, 122% and 136% of their mean size (mark 50%); the sign is right in 8, 5 and 7 of 10 (mark 80%). That misses. Scored again afterwards, with each polar cell's own permittivity: 7 changes are off by 62%, 72% and 63% of their mean size; the sign is right in 8, 6 and 7 of 10.", "SrTiO₃'s permittivity between ±1 MV/cm at room temperature, from a fit that is probably extrapolated, and which of two directions in rutile a field lowers more, in r²SCAN+rVV10, PBEsol and the LDA: 1 value is off by 39%, 54% and 17%, or with signs 39%, 54% and 17% (mark 30%); the sign is right in 1, 1 and 1 of 1 (mark 100%). That misses.", "Undoped oxides' soft modes at room temperature, in r²SCAN+rVV10, PBEsol and the LDA: 11 values are off by a mean 17%, 27% and 15%, or with signs −14%, −27% and −9% (mark 15%). That misses.", "Undoped oxides' lattice constants at room temperature, in r²SCAN+rVV10, PBEsol and the LDA: 12 values are off by a mean 0.2%, 0.3% and 1.2%, or with signs −0.2%, −0.3% and −1.2% (mark 0.5%). That passes.", "Undoped oxides' optical permittivity, which for the first method is PBEsol's on its structure, in r²SCAN+rVV10, PBEsol and the LDA: 7 values are off by a mean 15%, 16% and 15%, or with signs 15%, 16% and 15% (mark 10%). That misses.", "Undoped oxides' gaps, mostly optical ones, in HSE06, the dielectric-dependent hybrid, r²SCAN+rVV10, PBEsol and the LDA: 18 values are off by a mean 8%, 6%, 29%, 42% and 40%, or with signs −2.6%, 3.0%, −29%, −42% and −40% (mark 10%); 11 changes are off by 38%, 20%, 38%, 48% and 43% of their mean size (mark 50%); the sign is right in 10, 11, 10, 9 and 10 of 11 (mark 80%). That passes.", "A ferroelectric cell's permittivity is that of one frozen domain. So a dopant or strain that makes it more polar can lower it here, and yet raise it at room temperature, by bringing the Curie point nearer. No such permittivity has a check against measurements.", "A finer k-mesh moved a soft mode's force constant by up to 0.1 eV/Å² in rutile, anatase and SrTiO₃, which is about 3% of a permittivity of 100, and 30% of one of 1,000. Equivalent axes can differ by as much. Four cases were repeated whole on finer meshes, which moved their gaps by under 1%.", "In the first 63 repeats in Quantum ESPRESSO, with other potentials, PBEsol's 1/ε differed by a median 3%. Soft crystals differed more: KTaO₃'s permittivity was about 330 here and 2,500 there, and BaO's 109 and 75.", "A doped cell is one arrangement, and not an average over them. So the arrangement, and the cell's shape, can decide the sign of a change, and of a trend with the share.", "The learned potential slightly favours polar forms. Of the first 135 cells that were searched again from another seed, two ended lower, by 1 and 4 meV per formula unit. "], "static_permittivity_along_a_b_c": {"r²SCAN+rVV10": [37.6, 20.5, 16.2], "PBEsol": [40.5, 21.1, 16.6], "LDA": [38.3, 20.2, 16.7]}, "mean_static_permittivity": {"r²SCAN+rVV10": 24.8, "PBEsol": 26.1, "LDA": 25.1}, "optical_permittivity_along_a_b_c": {"PBEsol on the r²SCAN+rVV10 structure": [5.31, 5.0, 4.72], "PBEsol": [5.28, 4.98, 4.72], "LDA": [5.38, 5.0, 4.75]}, "along a (the most polarisable axis in PBEsol)": {"static_permittivity's_numerical_range": {"r²SCAN+rVV10": [36.8, 38.4], "PBEsol": [39.6, 41.4], "LDA": [37.1, 40.2]}, "permittivity_between_fields_of_±1_MV_per_cm": {"r²SCAN+rVV10": 38.1, "PBEsol": 40.2, "LDA": 38.2}, "polarisation_gained_in_each_field_uC_per_cm2": {"r²SCAN+rVV10": [3.11, 3.45], "PBEsol": [3.4, 3.53], "LDA": [3.21, 3.38]}, "energy_stored_in_each_field_J_per_cm3": {"r²SCAN+rVV10": [1.56, 1.74], "PBEsol": [1.68, 1.76], "LDA": [1.59, 1.69]}}, "soft_mode_along_a_b_c_per_cm": {"r²SCAN+rVV10": [233, 290, 469], "PBEsol": [225, 489, 428], "LDA": [228, 519, 441]}, "its_share_of_the_ions'_permittivity": {"r²SCAN+rVV10": [0.11, 0.11, 0.13], "PBEsol": [0.11, 0.16, 0.1], "LDA": [0.11, 0.17, 0.17]}, "the_cell's_lowest_and_highest_optical_vibration_per_cm": {"PBEsol": [47, 928]}, "gap_eV": {"r²SCAN+rVV10": 2.66, "PBEsol": 2.27, "LDA": 2.25, "HSE06": 3.76, "dielectric-dependent hybrid": 4.06}, "dielectric-dependent_hybrid's_share_of_exact_exchange": 0.2, "space_group": {"r²SCAN+rVV10": "P1, whose arrangement is itself polar", "PBEsol": "P1, whose arrangement is itself polar", "LDA": "P1, whose arrangement is itself polar"}, "a_b_c_A": {"r²SCAN+rVV10": [3.786, 3.756, 10.275], "PBEsol": [3.795, 3.762, 10.326], "LDA": [3.749, 3.727, 10.259]}, "angles_deg": {"r²SCAN+rVV10": [89.7, 90.1, 90.1], "PBEsol": [89.6, 90.0, 90.0], "LDA": [89.8, 90.1, 90.0]}, "volume_per_formula_unit_A3": {"r²SCAN+rVV10": 36.52, "PBEsol": 36.85, "LDA": 35.84}, "mean_polar_shift_of_Ti_along_a_b_c_A": {"r²SCAN+rVV10": [0.068, 0.042, -0.055], "PBEsol": [0.074, 0.039, -0.056], "LDA": [0.054, 0.046, -0.049]}, "polarisation_of_the_ions'_shifts_by_formal_charges_uC_per_cm2": {"r²SCAN+rVV10": 8.1, "PBEsol": 8.7, "LDA": 7.5}, "what_explains_them_in_r²SCAN+rVV10": {"by_element": {"Ta": {"mean_bond_A": 1.964, "shortest_bond_A": 1.82, "coordination": 5.7, "largest_shift_A": 0.14, "mean_PBEsol_born_charge_along_a_b_c_e": [7.23, 6.52, 5.94]}, "Ti": {"mean_bond_A": 1.935, "shortest_bond_A": 1.764, "coordination": 5.6, "largest_shift_A": 0.16, "mean_PBEsol_born_charge_along_a_b_c_e": [6.87, 5.86, 4.77]}, "Ga": {"mean_bond_A": 1.892, "shortest_bond_A": 1.818, "coordination": 4.4, "largest_shift_A": 0.38, "mean_PBEsol_born_charge_along_a_b_c_e": [3.14, 3.41, 3.7]}, "O": {"largest_shift_A": 0.65, "mean_PBEsol_born_charge_along_a_b_c_e": [-2.8, -2.6, -2.4]}}, "framework's_bonds": {"ideal": 48, "lost": 3, "new": 0}, "valence_edge": {"over_the_mean_potential_at_the_oxygen_cores_eV": 122.46, "elements'_shares": {"O": 0.93, "Ta": 0.05}}, "conduction_edge": {"over_the_mean_potential_at_the_oxygen_cores_eV": 125.12, "elements'_shares": {"Ti": 0.68, "Ta": 0.29}}}, "changes": {"from": "anatase TiO₂, stress-free", "1000 over the mean static permittivity": {"r²SCAN+rVV10": 19.4, "PBEsol": 19.1, "LDA": 17.5, "methods_agree_on_the_sign": "yes"}, "the permittivity between fields of ±1 MV/cm along the most polarisable axis": {"r²SCAN+rVV10": -19.2, "PBEsol": -22.4, "LDA": -14.9, "methods_agree_on_the_sign": "yes"}, "the gap, in eV": {"r²SCAN+rVV10": 0.11, "PBEsol": 0.13, "LDA": 0.14, "HSE06": 0.07, "dielectric-dependent hybrid": 0.56, "methods_agree_on_the_sign": "yes"}}, "r²SCAN+rVV10_structure": {"cell_A": [[3.784, 3.754, 0.006], [3.788, -3.758, -0.013], [0.011, -0.023, -10.275]], "fractional_positions": {"Ta": "0.9963 0.4859 0.5032; 0.2297 0.7688 0.7499; 0.7507 0.7524 0.2466", "Ti": "0.5017 0.9933 0.5039; 0.2720 0.2599 0.2557", "Ga": "0.0338 0.0492 0.0156; 0.7360 0.2473 0.7538; 0.5249 0.4709 0.9805", "O": "0.0186 0.5118 0.3027; 0.9815 0.5065 0.6958; 0.9934 0.0142 0.7305; 0.4872 0.9804 0.3022; 0.2839 0.2886 0.0689; 0.2190 0.2092 0.4571; 0.4997 0.9953 0.6928; 0.9936 0.0118 0.1983; 0.2819 0.7102 0.5440; 0.2160 0.7973 0.9373; 0.4820 0.4896 0.8001; 0.7138 0.2716 0.5304; 0.7051 0.7110 0.0660; 0.7800 0.7763 0.4559; 0.7780 0.2246 0.9401; 0.5211 0.4740 0.2686"}}, "run_times": ["a search with the learned potential PET-MAD (24 atoms): 74 s on 16 vCPUs (AMD EPYC).", "PBEsol relaxation in VASP, 2 runs (24 atoms): 164 to 242 s each on 16 vCPUs (AMD EPYC, Intel Xeon).", "PBEsol forces on displaced atoms in VASP, 6 runs (24 atoms): 1,175 to 1,504 s each on 16 vCPUs (AMD EPYC).", "r²SCAN+rVV10 relaxation in VASP, 2 runs (24 atoms): 560 to 1,416 s each on 16 vCPUs (AMD EPYC).", "PBEsol permittivity and Born charges by perturbation theory in VASP, 2 runs (24 atoms): 463 to 1,192 s each on 16 vCPUs (AMD EPYC).", "r²SCAN+rVV10 forces on displaced atoms in VASP, 6 runs (24 atoms): 700 to 1,437 s each on 16 vCPUs (AMD EPYC, Intel Xeon).", "r²SCAN+rVV10 forces on a crystal that slides across the grid in VASP, 5 runs (24 atoms): 289 to 1,108 s each on 16 vCPUs (AMD EPYC, Intel Xeon).", "r²SCAN+rVV10 relaxation under constant forces in VASP, 3 runs (24 atoms): 691 to 1,340 s each on 16 vCPUs (AMD EPYC, Intel Xeon).", "r²SCAN+rVV10 levels on a fine mesh in VASP (24 atoms): 652 s on 16 vCPUs (AMD EPYC).", "PBEsol relaxation under constant forces in VASP, 2 runs (24 atoms): 136 to 254 s each on 16 vCPUs (AMD EPYC).", "PBEsol levels on a fine mesh in VASP, 2 runs (24 atoms): 427 to 446 s each on 16 vCPUs (AMD EPYC).", "LDA relaxation in VASP (24 atoms): 421 s on 16 vCPUs (AMD EPYC).", "LDA forces on displaced atoms in VASP, 4 runs (24 atoms): 116 to 847 s each on 16 vCPUs (AMD EPYC).", "LDA permittivity and Born charges by perturbation theory in VASP (24 atoms): 408 s on 16 vCPUs (AMD EPYC).", "LDA relaxation under constant forces in VASP, 2 runs (24 atoms): 173 to 205 s each on 16 vCPUs (AMD EPYC).", "LDA levels on a fine mesh in VASP (24 atoms): 645 s on 16 vCPUs (AMD EPYC).", "HSE06 single point in VASP (24 atoms): 961 s on 32 vCPUs (AMD EPYC).", "dielectric-dependent hybrid single point in VASP (24 atoms): 1,141 s on 32 vCPUs (AMD EPYC)."]}